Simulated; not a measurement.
{"formula": "Ba7Bi4O", "space_group": "C2/m", "property": "Seebeck coefficient against doping and temperature", "of": {"carriers": "holes"}, "method": {"name": "Boltzmann equation at a constant relaxation time, on r²SCAN's bands with spin–orbit coupling and without rVV10", "program": "The DFT code and BoltzTraP2 26.3.1", "known_error": "In our tests on 18 doped crystals with gaps under 1 eV in r²SCAN, it missed 76 measured coefficients by 24 μV/K in the median, and nine in ten by under 100. Our checks add no k-points between the lines that a note describes, so a value can occasionally be off by several times what they show, above all where many bands cross near an edge, as in a supercell."}, "notes": ["Each mass is that of one parabolic band with as many holes and the same conductivity or Seebeck coefficient. Those are of the holes alone, and count the undoped crystal's own among them.", "The values without an axis are for grains of all orientations side by side. In so low a symmetry the axes are the conductivity's principal ones, which are found anew at each doping and temperature.", "While one sign of carrier conducts, the coefficient depends on how the relaxation time changes with energy, and not on its length. The second set of values has scattering in proportion to the density of states, which in doped crystals missed measurements by more, nearly always falling short, and sometimes had the wrong sign.", "The highest power factor is sought among the dopings of 10¹⁷ to 10²¹ per cm³ that give the coefficient the carriers' own sign, and leave the Fermi level within 0.5 eV of the gap.", "Doping only moves the Fermi level in the static crystal's bands, which is crude at 10²¹ per cm³. Phonon drag and polarons are left out, and whether the crystal can be so doped or so heated isn't calculated.", "The remaining notes are on the crystal's structure and ground state.", "Without spin–orbit coupling, the gap in r²SCAN+rVV10 of a compound of Pb, Bi or Po can be far wider than the real one, as it is in PbTe and Bi₂Te₃.", "With spin–orbit coupling a gap in r²SCAN+rVV10 is usually too narrow, so it needn't be nearer the real one than the gap without."], "caution": "Some of these results are doubtful; see the notes after them.", "structure": {"cell": {"a": 18.306, "b": 5.809, "c": 12.492, "beta": 127.83}, "sites": [["Ba", "2a", 0, 0, 0], ["Ba", "4i", 0.1411, 0, 0.5367], ["Ba", "4i", 0.2907, 0, 0.1395], ["Ba", "4i", 0.4318, 0, 0.7636], ["Bi", "4i", 0.0806, 0, 0.7864], ["Bi", "4i", 0.2215, 0, 0.3361], ["O", "2b", 0, 0.5, 0]], "relaxed_in": "r²SCAN+rVV10", "starting_structure": "a calculated one from the Alexandria database"}, "values": {"net_doping_per_cm3": [1e+18, 1e+19, 1e+20, 1e+21], "seebeck_coefficient_microvolt_per_K": {"300 K": [638, 440, 245, 62], "600 K": [683, 496, 297, 94], "900 K": [-291, 395, 325, 126]}, "seebeck_coefficient_with_scattering_by_density_of_states_microvolt_per_K": {"300 K": [584, 386, 192, 37], "600 K": [655, 476, 280, 100], "900 K": [-395, 324, 322, 134]}, "seebeck_coefficient_by_axis_microvolt_per_K": {"best conducting": {"300 K": [634, 436, 241, 57], "600 K": [683, 489, 290, 84], "900 K": [-498, 452, 313, 107]}, "second": {"300 K": [642, 444, 249, 64], "600 K": [693, 502, 303, 103], "900 K": [-32, 444, 341, 148]}, "third": {"300 K": [644, 445, 250, 74], "600 K": [670, 504, 306, 105], "900 K": [-186, 224, 331, 135]}}, "conductivity_over_relaxation_time_1e18_per_ohm_m_s": {"300 K": [0.0099, 0.099, 0.93, 5.8], "600 K": [0.0054, 0.054, 0.52, 3.7], "900 K": [0.027, 0.042, 0.36, 2.8]}, "conductivity_over_relaxation_time_by_axis_1e18_per_ohm_m_s": {"best conducting": {"300 K": [0.016, 0.16, 1.5, 8.9], "600 K": [0.0084, 0.083, 0.8, 5.5], "900 K": [0.038, 0.058, 0.53, 3.9]}, "second": {"300 K": [0.0084, 0.083, 0.79, 5.1], "600 K": [0.0047, 0.047, 0.45, 3.3], "900 K": [0.023, 0.037, 0.33, 2.7]}, "third": {"300 K": [0.0055, 0.054, 0.52, 3.3], "600 K": [0.0032, 0.031, 0.3, 2.3], "900 K": [0.019, 0.03, 0.22, 1.8]}}, "undoped_seebeck_coefficient_microvolt_per_K": {"600 K": -528, "900 K": -416}, "undoped_seebeck_coefficient_with_scattering_by_density_of_states_microvolt_per_K": {"600 K": -667, "900 K": -477}, "undoped_seebeck_coefficient_by_axis_microvolt_per_K": {"best conducting": {"600 K": -773, "900 K": -552}, "second": {"600 K": -132, "900 K": -205}, "third": {"600 K": -395, "900 K": -342}}, "undoped_conductivity_over_relaxation_time_1e18_per_ohm_m_s": {"600 K": 0.00098, "900 K": 0.031}, "undoped_conductivity_over_relaxation_time_by_axis_1e18_per_ohm_m_s": {"best conducting": {"600 K": 0.0016, "900 K": 0.049}, "second": {"600 K": 0.00075, "900 K": 0.024}, "third": {"600 K": 0.00063, "900 K": 0.022}}, "undoped_carriers_of_each_sign_per_cm3": {"600 K": 4e+16, "900 K": 1.6e+18}, "fermi_level_below_the_valence_band_top_eV": {"300 K": [-0.14, -0.08, -0.01, 0.07], "600 K": [-0.34, -0.22, -0.09, 0.05], "900 K": [-0.49, -0.37, -0.19, 0.01]}, "conductivity_mass_in_electron_masses": {"300 K": [2.8, 2.9, 3.0, 4.9], "600 K": [5.2, 5.2, 5.4, 7.6], "900 K": [7.6, 7.7, 7.9, 10]}, "seebeck_mass_in_electron_masses": {"300 K": [3.1, 3.1, 3.0, 2.1], "600 K": [2.4, 2.4, 2.3, 1.7], "900 K": [2.0, 2.0, 2.0, 1.6]}, "highest_power_factor_over_relaxation_time_1e10_W_per_m_K2_s": {"300 K": 6.2, "600 K": 5.9, "900 K": 5.6}, "doping_at_that_power_factor_per_cm3": {"300 K": 2e+20, "600 K": 3e+20, "900 K": 4e+20}, "seebeck_coefficient_at_that_power_factor_microvolt_per_K": {"300 K": 182, "600 K": 197, "900 K": 200}, "gap_of_these_bands_eV": 0.96}, "ground_state": {"method": "r²SCAN+rVV10", "program": "dft", "energy_above_hull_meV_per_atom": 110, "magnetic_order": "none"}, "notes_on_the_results": {"notes": ["The undoped crystal's own electrons and holes change the coefficient by 10 μV/K or more up to 10¹⁸ per cm³ at 600 K and up to 10¹⁹ at 900 K, and the second set's often at heavier doping and lower temperature too. Those values, of which some even have their sign reversed, hang on the gap, and on giving electrons and holes the same relaxation time. r²SCAN usually makes a gap too narrow. HSE06 gives these bands a gap of 1.09 eV.", "The bands have a gap of 0.96 eV, against a gap of 1.18 eV without spin–orbit coupling.", "Within 0.3 eV of their top, the valence bands have maxima at a point near k = (0.01, 0.18, −0.01) (2 valleys) and at the zone-boundary point k = (0.5, 0.5, −0.5) (one valley, 0.26 eV lower). Here k is in the reciprocal axes of the conventional cell. Valleys with a barrier of under 15 meV between them count as one. Where two bands cross, the interpolation can make the crossing look like a valley.", "The sums count the calculated bands' states within 1.2 eV of the band edges, with BoltzTraP2's limit on the Fermi function's argument (fd._FD_XMAX) set to 60. For the second set, our script finds the mean squared velocity at each energy in bins of 0.005 meV, on up to eight randomly shifted k-meshes.", "BoltzTraP2 interpolated the bands from 621 k-points that symmetry leaves distinct, and misses further points near the edges by about 1 meV. The crystal's lattice planes lie up to 9.9 Å apart, so each k-point near a band edge was put on a line of 12 across the zone, at right angles to those planes. As a check, the sums were repeated with lines of half as many, and with a Fourier series that is smoother from one line to the next, each time with other random shifts. That changes the given tables of Seebeck coefficients and conductivities by 2% or less, with a coefficient's size taken as at least 86 μV/K and at most 500.", "The undoped values hang on the gap, and the coefficient above all on the assumption that electrons and holes have the same relaxation time. At 600 K they hold only for a perfect crystal, since a real one's defects can outnumber so few carriers. At 300 K so few carriers cross the gap that they aren't given."]}, "run_times": {"this_property": ["r²SCAN single point, 2 runs (12 atoms): 13 s (24 k-points) and 30 s (81 k-points) on 4 vCPUs (AMD EPYC).", "r²SCAN single point with band energies (12 atoms, 24 k-points, bands at 66 k-points): 10 s on 16 vCPUs (AMD EPYC).", "r²SCAN single point with band energies (12 atoms, 24 k-points, bands at 23 k-points): 23 s on 4 vCPUs (AMD EPYC).", "r²SCAN+SOC single point with band energies, 3 runs (12 atoms, 24 k-points): from 51 s (bands at 25 k-points) to 87 s (bands at 147 k-points) on 16 vCPUs, summing to 3.6 min.", "r²SCAN+SOC single point with band energies, 2 runs (12 atoms, 24 k-points): 4.5 min (bands at 197 k-points) and 6.1 min (bands at 198 k-points) on 16 vCPUs (Intel Xeon).", "BoltzTraP2, band interpolation and Boltzmann transport, 3 runs (12 atoms, 15 bands): from 9 s (459 irreducible k-points) to 11 s (621 irreducible k-points) on 4 vCPUs (AMD EPYC), summing to 31 s.", "BoltzTraP2, band interpolation and search for valleys (12 atoms, 15 bands, 232 irreducible k-points): 3 s on 4 vCPUs (AMD EPYC).", "Together these used 4.0 vCPU-hours."]}}